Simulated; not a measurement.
{"formula": "ZnSnSi2O6", "space_group": "C2/c", "property": "elastic stiffness", "method": {"name": "r²SCAN, from the stresses under strains of about 1% with the atoms relaxed, at 0 K", "program": "dft", "known_error": "In our tests of r²SCAN on semiconductors and insulators without moments, the bulk modulus was typically 6% from the measured one (167 crystals), and the shear modulus 4%, mostly too high (57)."}, "notes": ["The constants are the independent ones, in Voigt's notation, with x along a and y in the plane of a and b.", "The first three moduli are a polycrystal's, as Hill's means of Reuss's and Voigt's bounds, and they give the sound speeds and the Debye temperature. The hydrostatic bulk modulus is a single crystal's, in the limit of zero pressure. The minimum conductivity is Cahill's estimate of what vibrations alone would carry in the same solid fully disordered, at high temperature, and isn't the crystal's.", "An elastically stable crystal can still have unstable vibrations.", "The values leave out spin–orbit coupling.", "The remaining notes are on the crystal's structure and ground state.", "The gap in r²SCAN is typically 20 to 30% too narrow, by our tests."], "caution": "Some of these results are doubtful; see the notes after them.", "structure": {"cell": {"a": 10.816, "b": 9.629, "c": 5.438, "beta": 110.21}, "sites": [["Zn", "4e", 0, 0.2132, 0.25], ["Sn", "4e", 0, 0.6498, 0.25], ["Si", "8f", 0.2285, 0.0944, 0.7193], ["O", "8f", 0.0905, 0.1812, 0.6179], ["O", "8f", 0.1441, 0.3071, 0.1671], ["O", "8f", 0.2278, 0.0084, 0.4586]], "relaxed_in": "r²SCAN", "starting_structure": "a calculated one from the Alexandria database"}, "values": {"bulk_modulus_GPa": 79.8, "shear_modulus_GPa": 44.1, "young_modulus_GPa": 112, "poisson_ratio": 0.27, "elastically_stable": true, "elastic_constants_GPa": {"C11": 163, "C12": 68.2, "C13": 70.4, "C22": 72.6, "C23": 41.4, "C33": 239, "C44": 44.2, "C55": 61.7, "C66": 46.3, "C15": 26.3, "C25": 6.8, "C35": 24.7, "C46": 1.7}, "density_g_per_cm3": 4.2, "hydrostatic_bulk_modulus_GPa": 66.9, "bulk_modulus_bounds_GPa": [66.9, 92.7], "shear_modulus_bounds_GPa": [38.1, 50.0], "universal_anisotropy_index": 1.9, "bulk_over_shear_modulus": 1.81, "young_moduli_along_x_y_z_GPa": [89.0, 42.9, 202], "linear_compressibilities_along_x_y_z_per_TPa": [0.41, 12.4, 2.17], "longitudinal_sound_speed_km_per_s": 5.74, "transverse_sound_speed_km_per_s": 3.24, "mean_sound_speed_km_per_s": 3.6, "debye_temperature_K": 453, "minimum_lattice_thermal_conductivity_W_per_m_K": 1.2}, "ground_state": {"method": "r²SCAN", "program": "dft", "energy_above_hull_meV_per_atom": 86, "magnetic_order": "none"}, "notes_on_the_results": {"notes": ["The crystal is so anisotropic that its polycrystal's bulk modulus, and what follows from that, is only a rough guide."]}, "run_times": {"this_property": ["r²SCAN relaxation in a fixed cell for the elastic constants, 9 runs (20 atoms, 75 k-points): from 9 s (3 steps) to 28 s (8 steps) on 16 vCPUs (AMD EPYC), summing to 2.8 min."]}}